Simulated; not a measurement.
{"formula": "Sr2MgMoO6", "space_group": "Fm-3m", "property": "band gap under pressure", "method": {"name": "r²SCAN, from cells of slightly less and more volume with the shape and atoms relaxed, at 0 K", "program": "dft", "known_error": "In our tests of r²SCAN on nine mostly stiff crystals without moments, the gap's dE/d ln V was on average 1.0 eV from the measured one and its dE/dP 7 meV per GPa, though a soft crystal's error per GPa can be many times that."}, "notes": ["The remaining notes are on the crystal's structure and ground state.", "A measured crystal that otherwise matches it is reported with a distortion to a lower symmetry, which the calculated one lacks.", "The gap in r²SCAN is typically 20 to 30% too narrow, by our tests."], "structure": {"cell": {"a": 7.897}, "sites": [["Sr", "8c", 0.25, 0.25, 0.25], ["Mg", "4a", 0, 0, 0], ["Mo", "4b", 0.5, 0.5, 0.5], ["O", "24e", 0.2582, 0, 0]], "relaxed_in": "r²SCAN", "starting_structure": "a calculated one from the Materials Project"}, "values": {"gap_slope_with_pressure_meV_per_GPa": 7.6, "gap_slope_with_log_volume_eV": -1.1, "least_direct_gap_slope_with_log_volume_eV": -1.24, "hydrostatic_bulk_modulus_GPa": 144}, "ground_state": {"method": "r²SCAN", "program": "dft", "energy_above_hull_meV_per_atom": 5, "band_gap_eV": 2.42, "magnetic_order": "none"}, "notes_on_the_results": {"notes": ["With 2% less and more volume (steps of 0.02 in ln V), and the shape and atoms relaxed, the pressure changes by +3.02 and −2.74 GPa, which is a bulk modulus of 144 GPa.", "The r²SCAN gap changes by +23 meV when squeezed and by −21 meV when stretched, so dE/d ln V is −1.10 eV and dE/dP is 7.6 meV per GPa.", "The least direct gap changes by +26 meV when squeezed and by −24 meV when stretched, so its dE/d ln V is −1.24 eV and its dE/dP is 8.6 meV per GPa.", "The remaining notes are on the crystal's structure and ground state.", "The crystal lies 5 meV per atom above another structure of this formula, in space group I4/m."]}, "run_times": {"this_property": ["r²SCAN relaxation in a fixed cell, 3 runs (10 atoms, 7×7×7 k-mesh): from 12 s (1 step) to 18 s (3 steps) on 4 vCPUs (Intel Xeon), summing to 47 s.", "r²SCAN single point with band energies, 3 runs (10 atoms, 4×4×4 k-mesh): from 10 s (bands at 21 k-points) to 10 s (bands at 23 k-points) on 4 vCPUs (Intel Xeon), summing to 30 s.", "Together these used 5.1 vCPU-minutes."]}}